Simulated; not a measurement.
{"material": "amorphous Pr₀.₉Sc₀.₁O₁.₅ on GaN", "family": "amorphous insulators on GaN and silicon carbide", "design": {"channel": "GaN", "host": "Pr", "guest": "Sc", "share": 0.1, "nitrogen": 0}, "what": "one cell of amorphous Pr₀.₉Sc₀.₁O₁.₅", "formula": "Pr34Sc4O57", "method": "Quenched from the melt with the learned potential PET-MAD, which also gave the vibrations, and relaxed with its cell in r²SCAN (our DFT code). The gap with vibrations is from one snapshot, so its difference from the gap at rest is noisy. A gap is at Γ. It passes over one filled level for every 20 anions, and up to as many empty ones that are spread over fewer than ten atoms. The optical permittivity is from r²SCAN in VASP.", "check_against_measurements": {"summary": "Barriers for holes were compared with 18 photoemission values from three groups, mostly of simple oxides on GaN. A change of insulator within one group's values was 0.63 eV off, against 1.03 eV for predicting no change, but among the metal oxides alone it was hardly better than predicting no change. Barriers for electrons failed the same check (1.6 eV off, no better than no change), and oxynitrides, the interface's own dipole and the other properties are unchecked.", "properties": {"barrier for holes": {"bar": "missed, with an error in a change of 0.63 eV, where 0.5 was allowed and predicting no change gives 1.03", "least_change_taken_as_resolved": "0.65 eV"}}, "failed": {"barrier for electrons": "an error in a change of 1.63 eV, against a bar of 0.50 and 1.60 for predicting no change"}}, "known_limit": "Against 12 measured cases on GaN and SiC, ten of this method's conduction edges were within about 0.8 eV, as often high as low. MgO's was about 3 eV too low, and that of an oxide of Al and Ti 1.5 eV too high. So a change in the barrier for electrons between insulators was no better than predicting none. Where our DFT code holds a lanthanide's 4f shell in the core, it uses pslibrary's PAW files with an added f projector. That projector was set by agreement with VASP, so a repeat in VASP isn't wholly independent.", "caveats": ["The learned potential treated Pr as La. DFT has Pr with its 4f shell in the core, so the edges leave out any 4f levels.", "By our own rule, a cell is partly crystallised if its cations' strongest Bragg peak is over half a perfect crystal's. Glassy ones have 0.15 to 0.4 of it, and some lie between.", "The hybrid's gaps of these glasses can miss those of real films by about 2 eV either way. Silica's is 9.9 eV against a measured 8.9 (Afanas'ev and Stesmans, 2000), and MgO's barriers on GaN are 2.3 eV for holes and 0.1 for electrons, against a measured 1.2 and 2.8 (Supardan and colleagues, 2019)."], "quench_ps": 13.8, "partly_crystallised": true, "density_g_cm3": 5.871, "optical_permittivity_zz": 4.046, "gap_ev": {"r2scan": 3.587, "hse06": 4.526, "dielectric_dependent_pbe0": 5.231, "dielectric_dependent_pbe0_with_vibrations": 4.916}, "cations": {"Pr": {"anions_around": 5.882, "median_bond_angstrom": 2.409}, "Sc": {"anions_around": 4.75, "median_bond_angstrom": 2.089}}, "largest_force_left_ev_angstrom": 0.021, "structure_from_learned_potential": {"lattice_angstrom": [[11.974, 0.0, 0.0], [0.0, 11.974, 0.0], [0.0, 0.0, 11.974]], "sites_fractional": [["Pr", 0.3337, 0.4765, 0.4388], ["O", 0.6331, 0.0765, 0.6177], ["Pr", 0.7543, 0.179, 0.4938], ["Pr", 0.4679, 0.4542, 0.6985], ["O", 0.5201, 0.7527, 0.9975], ["Pr", 0.9027, 0.8796, 0.354], ["Pr", 0.4333, 0.96, 0.9418], ["O", 0.7665, 0.7555, 0.4885], ["O", 0.734, 0.6066, 0.9673], ["Sc", 0.8037, 0.4164, 0.7343], ["O", 0.3719, 0.3804, 0.8473], ["O", 0.8341, 0.2573, 0.0725], ["O", 0.2274, 0.6767, 0.0729], ["Pr", 0.1034, 0.8097, 0.1093], ["O", 0.1117, 0.1046, 0.6561], ["Pr", 0.9251, 0.6265, 0.8891], ["O", 0.7948, 0.2525, 0.6749], ["Pr", 0.0357, 0.3669, 0.9906], ["O", 0.2344, 0.3864, 0.0474], ["O", 0.0964, 0.2392, 0.8558], ["O", 0.9626, 0.4557, 0.6448], ["Pr", 0.5734, 0.6837, 0.454], ["O", 0.2507, 0.8283, 0.2568], ["Pr", 0.95, 0.5537, 0.2527], ["Pr", 0.1829, 0.759, 0.4243], ["Sc", 0.6976, 0.1508, 0.0408], ["O", 0.7644, 0.9983, 0.4348], ["Pr", 0.6961, 0.7178, 0.1244], ["O", 0.3475, 0.1782, 0.1586], ["O", 0.8863, 0.9678, 0.7055], ["O", 0.5644, 0.4849, 0.4493], ["Pr", 0.3904, 0.7659, 0.6544], ["O", 0.0207, 0.0211, 0.2816], ["O", 0.7268, 0.8371, 0.8129], ["Pr", 0.4138, 0.2665, 0.9946], ["O", 0.3865, 0.388, 0.2799], ["O", 0.3376, 0.6071, 0.7664], ["O", 0.5957, 0.2984, 0.0764], ["Sc", 0.8579, 0.9271, 0.881], ["Pr", 0.0265, 0.374, 0.4758], ["O", 0.7716, 0.8608, 0.2132], ["O", 0.7418, 0.5377, 0.2185], ["Pr", 0.2585, 0.2415, 0.7314], ["O", 0.487, 0.0922, 0.369], ["O", 0.3689, 0.6648, 0.4596], ["Pr", 0.3184, 0.0125, 0.2604], ["O", 0.3168, 0.1308, 0.8908], ["O", 0.462, 0.9317, 0.1691], ["Pr", 0.3979, 0.7491, 0.157], ["O", 0.4248, 0.9286, 0.7523], ["O", 0.7847, 0.588, 0.7294], ["O", 0.2035, 0.7561, 0.6246], ["Pr", 0.8877, 0.6333, 0.5775], ["O", 0.707, 0.2967, 0.3431], ["O", 0.5623, 0.7361, 0.2651], ["O", 0.9301, 0.8002, 0.9799], ["O", 0.0228, 0.9957, 0.8757], ["Pr", 0.6269, 0.6814, 0.8301], ["O", 0.0391, 0.882, 0.5027], ["Pr", 0.6181, 0.1905, 0.7696], ["O", 0.7889, 0.0797, 0.9069], ["O", 0.076, 0.2062, 0.1158], ["O", 0.1348, 0.5538, 0.4603], ["O", 0.5521, 0.1158, 0.9448], ["Pr", 0.4417, 0.0428, 0.5579], ["Pr", 0.9462, 0.1528, 0.7665], ["O", 0.2538, 0.9322, 0.0435], ["Pr", 0.53, 0.2499, 0.2622], ["Pr", 0.1069, 0.0799, 0.4628], ["O", 0.1855, 0.2608, 0.4195], ["Pr", 0.211, 0.3099, 0.2264], ["O", 0.5349, 0.8703, 0.5204], ["Pr", 0.7191, 0.9029, 0.6173], ["Pr", 0.1519, 0.0875, 0.9839], ["O", 0.9407, 0.5249, 0.0685], ["O", 0.6351, 0.3903, 0.7854], ["Pr", 0.616, 0.9488, 0.2985], ["O", 0.8559, 0.497, 0.4289], ["O", 0.4483, 0.2211, 0.6695], ["O", 0.0246, 0.7338, 0.2783], ["O", 0.8719, 0.404, 0.8787], ["O", 0.1084, 0.5269, 0.8705], ["O", 0.2824, 0.4155, 0.6195], ["Pr", 0.0725, 0.8889, 0.6963], ["O", 0.0004, 0.7069, 0.7208], ["O", 0.6779, 0.1008, 0.1934], ["O", 0.2788, 0.9789, 0.457], ["Pr", 0.7449, 0.426, 0.0385], ["Pr", 0.2813, 0.5432, 0.9457], ["Pr", 0.1553, 0.5684, 0.6801], ["O", 0.0158, 0.3734, 0.2716], ["Sc", 0.7076, 0.4577, 0.3646], ["O", 0.9385, 0.2005, 0.4438], ["O", 0.5442, 0.6427, 0.6565], ["Pr", 0.9209, 0.1894, 0.2329]]}, "structure_after_r2scan": {"lattice_angstrom": [[11.262, -0.375, 0.34], [-0.375, 12.525, 0.059], [0.34, 0.059, 11.817]], "sites_fractional": [["Pr", 0.3322, 0.4744, 0.4174], ["O", 0.6326, 0.0629, 0.6408], ["Pr", 0.7274, 0.1606, 0.4884], ["Pr", 0.4813, 0.4877, 0.6768], ["O", 0.4675, 0.6743, 0.9909], ["Pr", 0.919, 0.8869, 0.3598], ["Pr", 0.414, 0.9976, 0.9466], ["O", 0.7657, 0.7594, 0.4854], ["O", 0.7292, 0.6022, 0.9979], ["Sc", 0.8118, 0.4203, 0.7348], ["O", 0.3907, 0.3737, 0.8321], ["O", 0.8483, 0.2719, 0.0729], ["O", 0.2135, 0.6844, 0.0578], ["Pr", 0.0905, 0.8122, 0.0799], ["O", 0.1148, 0.092, 0.6606], ["Pr", 0.9299, 0.6095, 0.8956], ["O", 0.8001, 0.2555, 0.6676], ["Pr", 0.0308, 0.3607, 0.9893], ["O", 0.2445, 0.3884, 0.0565], ["O", 0.0709, 0.2388, 0.8403], ["O", 0.9756, 0.4691, 0.6483], ["Pr", 0.5665, 0.7005, 0.4457], ["O", 0.2232, 0.8203, 0.2445], ["Pr", 0.9709, 0.5469, 0.2671], ["Pr", 0.195, 0.7397, 0.4194], ["Sc", 0.7172, 0.1664, 0.0279], ["O", 0.7682, 0.9901, 0.4357], ["Pr", 0.7717, 0.7216, 0.1523], ["O", 0.3515, 0.1713, 0.168], ["O", 0.8923, 0.9491, 0.71], ["O", 0.5417, 0.5069, 0.4718], ["Pr", 0.4051, 0.7745, 0.7046], ["O", 0.0573, 0.0377, 0.2979], ["O", 0.697, 0.8445, 0.828], ["Pr", 0.4122, 0.2809, 0.9977], ["O", 0.399, 0.3733, 0.2745], ["O", 0.3462, 0.6033, 0.7725], ["O", 0.5993, 0.2965, 0.079], ["Sc", 0.8586, 0.91, 0.8855], ["Pr", 0.0032, 0.3728, 0.4806], ["O", 0.807, 0.9018, 0.202], ["O", 0.7496, 0.5391, 0.2477], ["Pr", 0.2593, 0.2648, 0.7278], ["O", 0.5388, 0.0938, 0.3954], ["O", 0.3742, 0.6568, 0.3603], ["Pr", 0.2798, 0.9995, 0.2403], ["O", 0.3099, 0.1496, 0.8947], ["O", 0.4574, 0.9305, 0.1481], ["Pr", 0.4038, 0.7446, 0.1664], ["O", 0.3746, 0.9426, 0.7662], ["O", 0.7906, 0.5874, 0.7472], ["O", 0.241, 0.7479, 0.6101], ["Pr", 0.8933, 0.649, 0.5806], ["O", 0.6954, 0.308, 0.3625], ["O", 0.5931, 0.7639, 0.2557], ["O", 0.8959, 0.7785, 0.9888], ["O", 0.0443, 0.9274, 0.8819], ["Pr", 0.6304, 0.6732, 0.8569], ["O", 0.0222, 0.8111, 0.5107], ["Pr", 0.5876, 0.2132, 0.749], ["O", 0.8374, 0.0699, 0.9233], ["O", 0.0745, 0.1978, 0.1067], ["O", 0.1245, 0.5545, 0.4249], ["O", 0.565, 0.1382, 0.9305], ["Pr", 0.4275, 0.0278, 0.5611], ["Pr", 0.9258, 0.1377, 0.7456], ["O", 0.2272, 0.9647, 0.0493], ["Pr", 0.5307, 0.2351, 0.2637], ["Pr", 0.1201, 0.1147, 0.4689], ["O", 0.1869, 0.291, 0.4337], ["Pr", 0.2082, 0.296, 0.2256], ["O", 0.5127, 0.8573, 0.5391], ["Pr", 0.7106, 0.894, 0.624], ["Pr", 0.1175, 0.0875, 0.9575], ["O", 0.9503, 0.5166, 0.0805], ["O", 0.6338, 0.3949, 0.7348], ["Pr", 0.6287, 0.956, 0.2747], ["O", 0.8529, 0.5019, 0.4498], ["O", 0.4267, 0.2, 0.6392], ["O", 0.9629, 0.7322, 0.2418], ["O", 0.8548, 0.4152, 0.8908], ["O", 0.1136, 0.5149, 0.8712], ["O", 0.2895, 0.4322, 0.6115], ["Pr", 0.0911, 0.8803, 0.688], ["O", 0.0193, 0.7038, 0.733], ["O", 0.701, 0.1169, 0.1855], ["O", 0.2687, 0.9918, 0.4442], ["Pr", 0.7475, 0.4359, 0.075], ["Pr", 0.2955, 0.5519, 0.9574], ["Pr", 0.1616, 0.5674, 0.6867], ["O", 0.0095, 0.3592, 0.2737], ["Sc", 0.6968, 0.4609, 0.3909], ["O", 0.9327, 0.1937, 0.4489], ["O", 0.5669, 0.6696, 0.661], ["Pr", 0.913, 0.1814, 0.2356]]}, "run_times": ["r²SCAN and HSE06 on the channel's crystal in our DFT code (4 atoms): 11 s on 16 vCPUs (Intel Xeon).", "melt, quench and vibrations of the glass with PET-MAD, 6 runs (95 atoms): 1,530 to 3,794 s each on 4 vCPUs (AMD EPYC).", "r²SCAN relaxation of the glass in our DFT code, 6 runs (95 atoms): 206 to 412 s each on 16 vCPUs (AMD EPYC).", "levels of the glass in our DFT code, once with HSE06 and twice with dielectric-dependent PBE0, 6 runs (95 atoms): 290 to 715 s each on 16 vCPUs (AMD EPYC, Intel Xeon).", "melt and quench of the insulator on the channel with PET-MAD, 10 runs (277 atoms): 721 to 3,593 s each on 16 vCPUs (AMD EPYC, Intel Xeon).", "r²SCAN relaxation of the stack in our DFT code, 10 runs (367 atoms): 725 to 1,431 s each on 16 vCPUs (Intel Xeon)."]}